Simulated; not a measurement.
{"formula": "NbMn2", "space_group": "P6_3/mmc", "property": "relaxed structure and ground state", "method": {"name": "BEEF-vdW", "program": "VASP 6.6.1", "in_general": "The crystal is relaxed with density functional theory in VASP, a plane-wave PAW code, using BEEF-vdW, a nonlocal van der Waals functional that was trained on molecules, solids and surfaces, with spin. DFT starts from a learned potential's guess (PET-MAD or PET-OMat) where that lies near the starting structure, and from the starting structure too where the guess goes far. A few collinear magnetic orders are tried wherever a moment survives, and the relaxation keeps the starting symmetry unless such an order lowers it. All this is at 0 K, for perfectly ordered crystals, without zero-point energy, spin–orbit coupling or a Hubbard U. VASP gives the energies, forces and stresses, and our own optimiser moves the atoms and the cell, with the stress corrected for the finite cutoff."}, "values": {"volume_Å3_per_atom": 13.49, "density_g_per_cm3": 8.32, "formation_energy_eV_per_atom": -0.15, "band_gap_eV": 0.0, "magnetic_order": "antiferromagnetic", "net_spin_moment_μB_per_formula_unit": 0.0, "largest_atomic_spin_moment_μB": 1.33}, "structure": {"cell": {"a": 4.845, "c": 7.964}, "sites": [["Nb", "4f", "1/3", "2/3", 0.0641], ["Mn", "2a", 0, 0, 0], ["Mn", "6h", 0.8291, 0.6582, 0.25]], "relaxed_in": "BEEF-vdW", "starting_structure": "a calculated one from the Materials Project", "before_relaxation": {"space_group": "P6_3/mmc", "cell": {"a": 5.088, "c": 7.937}, "sites": [["Nb", "4f", "1/3", "2/3", 0.0601], ["Mn", "2a", 0, 0, 0], ["Mn", "6h", 0.8302, 0.6604, 0.25]]}}, "notes_on_the_results": {"notes": ["Relaxed NbMn₂: space group P6_3/mmc, 12 atoms in the primitive cell, 13.49 Å³ per atom, 8.32 g/cm³", "Neighbours: Nb has 12 Mn (9 at 2.84 and 3 at 2.85 Å) and 4 Nb (1 at 2.96 and 3 at 2.98 Å). Mn1 has 6 Mn at 2.45 Å and 6 Nb at 2.84 Å [icosahedron]. Mn2 has 6 Mn (2 at 2.36, 2 at 2.45 and 2 at 2.48 Å) and 6 Nb (4 at 2.84 and 2 at 2.85 Å) [icosahedron].", "Formation energy: −0.150 eV per atom, from bcc Nb (space group Im-3m) and α-Mn (space group I-43m, taken as ferrimagnetic, unlike the real metal).", "Magnetism: antiferromagnetic, with no net moment. Spins are opposed in 2/3 of the Mn2–Mn2 pairs at 2.36 Å and in none of the Mn1–Mn2 pairs at 2.45 Å. The moments within atomic spheres, whose radii are about 0.4 of each atom's shortest bond and so grow with it, are Nb ±0.07; Mn1 ±1.17; Mn2 ±1.33 and ±1.13 μB.", "This is the lowest state found from 29 collinear starts (two more did not converge). On the structure relaxed from parallel spins, rougher runs with fewer k-points give the states these energies in meV per Mn, by the share of pairs that are opposed: this order (2/3 of Mn2–Mn2 at 2.35 Å, none of Mn1–Mn2 at 2.44 Å and none of Mn1–Mn1 at 3.96 Å), −18.5; none of Mn2–Mn2 at 2.35 Å, half of Mn1–Mn2 at 2.44 Å and none of Mn1–Mn1 at 3.96 Å, −7.1; none of Mn2–Mn2 at 2.35 Å, half of Mn1–Mn2 at 2.44 Å and all of Mn1–Mn1 at 3.96 Å (0.9 μB on Mn), −0.5; parallel (0.5 to 1.0 μB on Mn), 0. With each relaxed and with the full k-points, this state lies 24 meV per Mn below parallel spins. The list leaves out further states, from −0.5 up.", "This order strains the crystal by up to 0.6% and shifts atoms by up to 0.02 Å, which is averaged out in the structure above.", "Band gap (BEEF-vdW): none, so it is a metal. The density of states at the Fermi level, averaged over about 0.1 eV, is 1.09 per eV per atom."]}, "run_times": {"this_calculation": ["VASP, BEEF-vdW single point, 33 runs (12 atoms): from 3.2 min (196 k-points, light settings) to 74 min (196 k-points, spin-polarised, light settings) on 16 vCPUs, summing to 10 h.", "VASP, BEEF-vdW single point, 6 runs (24 atoms, spin-polarised): from 13 min to 56 min (both of those: 96 k-points, light settings) on 32 vCPUs, summing to 3.0 h.", "The learned potential PET-OMat, finite-difference Hessian to precondition DFT's relaxation, 6 runs: from 11 s (12 atoms) to 17 s (24 atoms) on 4 vCPUs (AMD EPYC), summing to 88 s.", "VASP, BEEF-vdW relaxation, 4 runs (12 atoms, 144 k-points, spin-polarised): from 16 min (5 steps) to 50 min (10 steps) on 16 vCPUs, summing to 1.8 h.", "VASP, BEEF-vdW relaxation, 2 runs (24 atoms, spin-polarised): 95 min (60 k-points, 5 steps) and 97 min (54 k-points, 11 steps) on 32 vCPUs.", "VASP, BEEF-vdW single point, with its SCF unconverged, 2 runs (24 atoms, 96 k-points, spin-polarised, light settings): 4.5 to 4.8 h each on 32 vCPUs (AMD EPYC).", "VASP, BEEF-vdW single point, with its SCF unconverged, 2 runs (12 atoms, 196 k-points, spin-polarised, light settings): 97 min to 1.9 h each on 16 vCPUs (Intel Xeon).", "VASP, check of an input that wasn't run, unfinished: 2 s on 32 vCPUs (AMD EPYC).", "VASP, check of an input that wasn't run, unfinished: 3 s on 16 vCPUs (Intel Xeon).", "VASP, BEEF-vdW single point with band energies (24 atoms, 144 k-points, bands at 87 k-points, spin-polarised): 84 min on 32 vCPUs (AMD EPYC).", "Together these used 787 vCPU-hours."]}}